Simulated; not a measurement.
{"formula": "AgMg2InSe4", "space_group": "Cm", "property": "point defect", "of": {"defect": "Ag vacancy"}, "method": {"name": "DD-RSH-CAM supercell at one k-point, with the atoms held where r²SCAN+rVV10 left them after a search in PBEsol, and corrected for its size", "program": "VASP 6.6.1, with our DFT code for the band gap and the permittivities, and pydefect 0.10.1 for the correction"}, "notes": ["Charges from +1 to −1 were calculated, in a supercell of 48 atoms whose images lie 10.1 Å apart. There, at one mean-value k-point, away from Γ, VASP relaxed six defect structures with PBEsol, and then, with r²SCAN+rVV10, the best at each charge that the defect held. A relaxation stops, often at its first step in the second functional, once it is predicted to gain under 4 meV more in the first or 8 meV in the second, and that gain is counted. One that runs out of steps may have up to 50 meV left. The size correction (after Kumagai and Oba) uses a static permittivity of 8.3 to 9.8 by axis.", "The remaining notes are on the crystal's structure and ground state.", "r²SCAN+rVV10 puts Cu's and Ag's filled d levels too high, so such a compound's gap is typically 0.6 to 1.1 eV too narrow, and can close."], "caution": "Some of these results are doubtful; see the notes after them.", "values": {"stable_charges": null, "transition_levels": null}, "structure": {"cell": {"a": 15.444, "b": 4.238, "c": 7.34, "beta": 117.11}, "sites": [["Ag", "2a", 0, 0, 0], ["Mg", "2a", 0.2277, 0, 0.5757], ["Mg", "2a", 0.7388, 0, 0.0929], ["In", "2a", 0.4761, 0, 0.52], ["Se", "2a", 0.1876, 0, 0.2022], ["Se", "2a", 0.413, 0, 0.7843], ["Se", "2a", 0.6687, 0, 0.6945], ["Se", "2a", 0.9296, 0, 0.2799]], "relaxed_in": "r²SCAN+rVV10", "starting_structure": "a calculated one, made by putting other elements into a structure from the Materials Project or the Crystallography Open Database and relaxing it with the learned potential PET-OMat"}, "ground_state": {"method": "r²SCAN+rVV10", "program": "our DFT code", "energy_above_hull_meV_per_atom": 36, "magnetic_order": "none"}, "notes_on_the_results": {"notes": ["VASP then ran DD-RSH-CAM on two of the defect's structures and on the perfect cell, with the atoms held. Those are the states that were stable in r²SCAN or might become so, and the hybrid hasn't tested any other charge. The valence-band top is the perfect cell's highest level, moved by r²SCAN's step from its k-point to the true top, and the gap of 1.8 eV is DD-RSH-CAM's by our DFT code. DD-RSH-CAM's share of exact exchange falls from 100% at short range to 17% at long range, which is the inverse of the crystal's electronic permittivity, and is half way between at 0.4 Å.", "Its levels in DD-RSH-CAM aren't settled, since at a charge of 0 a carrier has a wide orbital, which in so small a cell gains up to 0.3 eV too much by exchange with itself.", "Counting from the valence-band top, the study from r²SCAN+rVV10's energies, in HSE06's gap of 1.2 eV, has (0/−1) shallow, about 0.12 eV from the valence-band top by a hydrogen-like model.", "These further numbers aren't settled. By DD-RSH-CAM's own states, at 0 and −1, (0/−1) lies 0.54 eV above the valence-band top. The energy of so spread a hole depends on the cell. At its one k-point, the perfect crystal's highest filled level lies 0.04 eV below the valence-band top, and the hole gains up to 0.28 eV by exchange with itself."], "on_the_method": {"known_error": "This sort of defect wasn't checked systematically, but donors' levels deeper than 0.1 eV were 0.4 eV from measured ones on average, and anion vacancies' 0.2 eV."}}, "run_times": {"this_property": ["Our DFT code, r²SCAN DFPT permittivity and Born charges with their ground state (8 atoms, 200 k-points, further k-points of its own for the field's response): 84 s on 16 vCPUs (AMD EPYC).", "Our DFT code, RPA@r²SCAN dielectric matrix at one q-point with its ground state (8 atoms, 4 k-points, 892 empty bands, 150 eV screening cutoff): 14 s on 16 vCPUs (AMD EPYC).", "Our DFT code, DD-RSH-CAM single point (8 atoms, 80 k-points): 2.0 min on 16 vCPUs (AMD EPYC).", "Our DFT code, DD-RSH-CAM's screened stand-in single point with band energies (8 atoms, 80 k-points, bands at 1 k-point): 3.1 min on 16 vCPUs (Intel Xeon).", "Our DFT code, r²SCAN single point, 2 runs (8 atoms): 10 s (48 k-points) and 22 s (200 k-points) on 4 vCPUs (AMD EPYC).", "Our DFT code, r²SCAN single point with band energies (8 atoms, 120 k-points, bands at 146 k-points): 12 s on 16 vCPUs (AMD EPYC).", "Our DFT code, r²SCAN single point with band energies (8 atoms, 120 k-points, bands at 21 k-points): 20 s on 4 vCPUs (AMD EPYC).", "Our DFT code, HSE06 single point with band energies (8 atoms, 80 k-points, bands at 1 k-point): 86 s on 16 vCPUs (AMD EPYC).", "Our DFT code, r²SCAN single point with band energies (8 atoms, 108 k-points, bands at 4 k-points): 17 s on 4 vCPUs (AMD EPYC).", "Our DFT code, r²SCAN DFPT Γ-point phonons, permittivity and Born charges with their ground state (8 atoms, 200 k-points, further k-points of its own for the field's response): 2.0 min on 16 vCPUs (AMD EPYC).", "pydefect, finite-size charge corrections, 6 runs: 2 to 3 s each on 4 vCPUs (AMD EPYC), summing to 13 s.", "Its runs, timed or not, include those on the perfect crystal, and the semilocal search for the defect's structures."]}}